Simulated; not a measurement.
{"subject": "A step of wet etching: the Hf–O bond of Hf(OH)₃–OHf(OH)₃, attacked in water by water, with 3 further water molecules", "context": "The cluster is a free molecule that stands for one site of HfO₂, with no lattice to hold it. A metal starts with at most four neighbours here, fewer than it has in many solids, and so may react far more easily than its film. Its levels include its uptake of water, which is taken to be fast, so they aren't like for like with a nonmetal's. It can take up only the case's own few waters, which it shares with any second metal, so it may still have too few. The etchant is met in rinses and every aqueous bath. Clusters and etchants are crossed systematically, so this needn't be a workable etch, and one step's rate isn't a film's etch rate.", "cluster_smiles": "[OH][Hf]([OH])([OH])[O:2][Hf:1]([OH])([OH])[OH]", "etchant_smiles": "[OH2:3]", "numbered_atoms": "1 is the centre, 2 leaves it, and 3 or an atom like it attacks. Protons on N, O, S and halogens are free to move, so the names are of the starting forms.", "total_charge": 0, "method": {"search": "A learned potential (OrbMol-v2), with a correction for the solvent that we fitted to DFT, searched at random for the complexes, intermediates and saddles, with protons passing directly or by way of the other molecules. It kept only paths on which the named etchant breaks the named bond, though a water may bind the centre too, and which leave the cluster's other bonds whole. So an attack by another of the molecules, on another bond or on a capping group may be faster. It also left out structures with a further bridge to a metal, which can be much lower. Most of that search ran on a quicker network that we taught to copy the potential, which then refined the lowest. A second search tried more of the waters on each metal, and other ways of sharing them and their protons, at the minima and saddles of the likelier paths, and a third did so again at those that then seemed to decide the barrier. DFT converged those that seemed clearly lower, and ωB97M-V chose among them. B3LYP-D4 binds each of a metal's ligands about 10 kJ/mol more weakly than ωB97M-V. That, and its liking for H₃O⁺, were then allowed for in choosing those forms, the paths and the side wells. All structures are closed shells, so no path by way of radicals, or of the solid's own electrons and holes, was searched.", "structures_and_vibrations": "B3LYP-D4 in PySCF, in a C-PCM continuum of water with SMD's radii (but at least 2 Å for metals), then converged the lowest candidates, followed each saddle downhill to both its ends by relaxations in short steps, and gave the vibrations, by differences of its forces. Its basis is def2-SVP on H to F, and def2-TZVP on heavier atoms without the main groups' f functions, with diffuse functions on N, chalcogens and halogens. Every structure, vibration and energy here is from DFT or beyond. ", "energies": "Final energies are single points by PySCF, in the def2-TZVPD basis with density fitting, in SMD's continuum of water at 25 °C, with SMD18's radii for Br and I and at least 2 Å for each metal. Elements past Kr have def2's scalar-relativistic core potentials, and there is no other relativity, no spin–orbit coupling and no counterpoise correction. The second continuum is C-PCM, with 1.2 times the van der Waals radii (1.32 Å for H, and at least 2.4 Å for metals) and no surface tensions. The values in a vacuum are on the same structures. There most ions with two or more negative charges don't bind their last electrons, which only the basis holds in. CCSD(T) is a composite estimate of its basis limit in a vacuum, with ωB97M-V's solvation energy added: Hartree–Fock in quadruple zeta, MP2's correlation extrapolated from triple and quadruple zeta (both by PySCF), and Psi4's DLPNO-CCSD(T) less its local MP2 in triple zeta, with its normal cut-offs, but for a tight one on pairs and looser ones on triples. The bases are jun-cc-pV(n+d)Z for H, B to F and Al to Cl, cc-pwCVnZ for the d block, and aug-cc-pwCVnZ less its highest diffuse shell for the heavier p block, with core potentials from Cu on. The d block's outer cores and the heavier p block's d shells are correlated, and other cores are frozen. On 14 small reactions of ours, the local approximation was 0.014 eV (0.6% of their mean size) from canonical CCSD(T) on average, and at most 0.04 eV (3%), and bound every complex a little too weakly.", "charges_and_bond_orders": "Charges, Wiberg's bond orders (both in intrinsic atomic orbitals) and frontier levels are ωB97M-V's in SMD. Atoms are numbered by their lines in that point's own structure, and angles are in degrees.", "free_energies": "A free energy adds to each method's energy the zero-point and thermal terms of a rigid rotor and harmonic oscillator, with Grimme's free-rotor entropy for soft modes, at 1 mol/L. Each state is the lowest arrangement that was found for it, with no symmetry number or entropy of conformers, so values are for one bond. Changes of conformer and of hydrogen bonds, the moves of protons away from an intermediate's centre or within the reactants' and products' complexes, and a metal's uptake of water are all taken to be fast.", "barriers_and_rates": "The barrier is the largest rise in free energy along the path, from the separate reactants, their complex, or any intermediate that is reached before that rise's top. B3LYP-D4, with estimated thermal terms, judges which minima off the path are so reached. But where such a minimum seemed deep enough to raise the barrier, and its way in lay within about 30 kJ/mol of that top, ωB97M-V at 25 °C settles it for all methods. Every method's barrier is along the path that is lowest by ωB97M-V, which needn't be its own lowest. Rates are Eyring's, with no tunnelling or recrossing. The continuum is that of pure water at 25 °C at every temperature, which is a rough stand-in for a hot or concentrated bath, and its own entropy is counted in the energy. Bringing molecules together costs a gas's entropy here, so a barrier from the separate reactants probably grows too fast with temperature, by roughly 15 kJ/mol in 100 K, and these rates give no reliable activation energy."}, "known_errors": "These calculations missed their check against measurements, in every method. On 31 measured rates of molecules in water, ωB97M-V's barriers are 13 kJ/mol (17%) off on average, which is over a hundredfold in rate. It orders 49 of 53 clearly different pairs of molecules' rates rightly, but its differences are about as far off as the measured ones are large. Against 19 etch rates of Si, Ge and their compounds, each taken as one site's barrier, it's 27 kJ/mol (30%) off, and orders only 16 of 21 clear pairs rightly, so it doesn't predict selectivities. Its 22 activation energies are 30 kJ/mol (51%) too low on average. No molecule tested an oxidation, fluoride's attack on Si, or any bond of Si or Ge but Si–O, and nothing tested HfO₂, ZrO₂, a low-k film or any III–V compound but AlN. For metals, ωB97M-V's barriers are 15 kJ/mol (29%) too low on average for eight exchanges on dissolved Al and Ga. Against nine etch rates of metals' oxides they are 44 (54%) too low, and order only 8 of 14 clear pairs rightly. In our own tests, three new searches in place of the one, with an earlier and less thorough way of following them up, moved 102 barriers by 4 kJ/mol (6%) on average, 13 of them by over 10, and by at most 26. Converging and vibrating the structures again in a triple-zeta basis on every atom moved 21 smaller cases' barriers by 1.2 kJ/mol (1.4%) on average, and by at most 4. The forces leave out the grid's response. Adding it, on a finer grid, moved 34 structures' free energies by 0.3 kJ/mol on average (0.4% of a typical barrier), and by at most 3.", "separate_reactants": {"about": "The zero of every level is the cluster alone at 1 mol/L, and the etchant together with its waters at 13.8 mol/L, which is pure water's 55.3 shared among such clusters, each in the continuum. Its metal has taken up no more water there, so the other levels include any that it then binds.", "cluster": {"centre": "Hf6", "centre's_charge": 1.86, "centre's_neighbours": [{"atoms": "Hf6–O5", "group": "O(Hf), which leaves", "length_ang": 1.968, "bond_order": 0.92, "charge": -0.86, "hydrogen_bonds_accepted": 0}, {"atoms": "Hf6–O7", "group": "OH", "length_ang": 1.984, "bond_order": 0.88, "charge": -0.87, "hydrogen_bonds_accepted": 0, "angle_from_the_leaving_atom": 113}, {"atoms": "Hf6–O8", "group": "OH", "length_ang": 2.009, "bond_order": 0.8, "charge": -0.87, "hydrogen_bonds_accepted": 1, "angle_from_the_leaving_atom": 103}, {"atoms": "Hf6–O9", "group": "OH", "length_ang": 1.998, "bond_order": 0.85, "charge": -0.88, "hydrogen_bonds_accepted": 0, "angle_from_the_leaving_atom": 109}], "highest_filled_eV": -10.87, "lowest_empty_eV": 0.514}, "etchant_with_its_waters": {"molecules": "4 H₂O", "highest_filled_eV": -11.552}}, "mechanism": "hydrolysis, in which the metal's uptake of water isn't counted as a step of its own", "lowest_path_found": [{"point": "the reactants' complex", "molecules": "Hf₂H₁₄O₁₁", "free_energy_at_25_C_kJ_per_mol": {"ωB97M-V": -113.4, "PBE0-D3(BJ)": -82.5, "r²SCAN-D4": -104.3, "LC-ωPBE-D3(BJ)": -109.7, "ωB97M-V in C-PCM": -156.7}, "energy_without_thermal_terms_by_ωB97M-V_kJ_per_mol": -167.8, "centre": "Hf6", "centre's_charge": 1.71, "centre's_neighbours": [{"atoms": "Hf6–O5", "group": "OH(Hf), which leaves", "length_ang": 2.204, "bond_order": 0.43, "charge": -0.82, "hydrogen_bonds_accepted": 0}, {"atoms": "Hf6–O7", "group": "OH", "length_ang": 2.03, "bond_order": 0.8, "charge": -0.89, "hydrogen_bonds_accepted": 0, "angle_from_the_leaving_atom": 92}, {"atoms": "Hf6–O8", "group": "OH", "length_ang": 2.059, "bond_order": 0.69, "charge": -0.84, "hydrogen_bonds_accepted": 1, "angle_from_the_leaving_atom": 85}, {"atoms": "Hf6–O9", "group": "OH₂", "length_ang": 2.337, "bond_order": 0.3, "charge": -0.69, "hydrogen_bonds_accepted": 0, "angle_from_the_leaving_atom": 86}, {"atoms": "Hf6–O10", "group": "OH", "length_ang": 2.03, "bond_order": 0.81, "charge": -0.89, "hydrogen_bonds_accepted": 0, "angle_from_the_leaving_atom": 172}, {"atoms": "Hf6–O12", "group": "OH", "length_ang": 2.106, "bond_order": 0.58, "charge": -0.87, "hydrogen_bonds_accepted": 1, "angle_from_the_leaving_atom": 82}]}, {"point": "saddle 1", "what": "Between the two ends of its descents, Hf6–O5 breaks.", "unstable_mode_per_cm": "92i", "that_mode_mostly_changes": ["O5–Hf6"], "free_energy_at_25_C_kJ_per_mol": {"ωB97M-V": -47.6, "PBE0-D3(BJ)": -23.0, "r²SCAN-D4": -44.7, "LC-ωPBE-D3(BJ)": -44.4, "ωB97M-V in C-PCM": -89.4}, "energy_without_thermal_terms_by_ωB97M-V_kJ_per_mol": -108.0, "centre": "Hf6", "centre's_charge": 1.74, "centre's_neighbours": [{"atoms": "Hf6–O5", "group": "OH(Hf), which leaves", "length_ang": 3.075, "bond_order": 0.08, "charge": -0.86, "hydrogen_bonds_accepted": 0}, {"atoms": "Hf6–O7", "group": "OH", "length_ang": 2.051, "bond_order": 0.71, "charge": -0.9, "hydrogen_bonds_accepted": 1, "angle_from_the_leaving_atom": 62}, {"atoms": "Hf6–O8", "group": "OH", "length_ang": 1.999, "bond_order": 0.86, "charge": -0.87, "hydrogen_bonds_accepted": 0, "angle_from_the_leaving_atom": 169}, {"atoms": "Hf6–O9", "group": "OH", "length_ang": 2.081, "bond_order": 0.63, "charge": -0.86, "hydrogen_bonds_accepted": 1, "angle_from_the_leaving_atom": 76}, {"atoms": "Hf6–O10", "group": "OH", "length_ang": 1.96, "bond_order": 0.97, "charge": -0.81, "hydrogen_bonds_accepted": 0, "angle_from_the_leaving_atom": 87}, {"atoms": "Hf6–O12", "group": "OH₂", "length_ang": 2.25, "bond_order": 0.36, "charge": -0.74, "hydrogen_bonds_accepted": 0, "angle_from_the_leaving_atom": 84}]}, {"point": "the products' complex", "molecules": "HfH₈O₆ + HfH₆O₅", "free_energy_at_25_C_kJ_per_mol": {"ωB97M-V": -67.6, "PBE0-D3(BJ)": -47.4, "r²SCAN-D4": -65.4, "LC-ωPBE-D3(BJ)": -67.0, "ωB97M-V in C-PCM": -106.4}, "energy_without_thermal_terms_by_ωB97M-V_kJ_per_mol": -121.0, "centre": "Hf6", "centre's_charge": 1.7, "centre's_neighbours": [{"atoms": "Hf6–O5", "group": "OH₂(Hf), which leaves", "length_ang": 4.116, "bond_order": 0, "charge": -0.74, "hydrogen_bonds_accepted": 0}, {"atoms": "Hf6–O7", "group": "OH", "length_ang": 2.025, "bond_order": 0.8, "charge": -0.89, "hydrogen_bonds_accepted": 0}, {"atoms": "Hf6–O8", "group": "OH", "length_ang": 2.029, "bond_order": 0.81, "charge": -0.89, "hydrogen_bonds_accepted": 0}, {"atoms": "Hf6–O9", "group": "OH₂", "length_ang": 2.282, "bond_order": 0.34, "charge": -0.71, "hydrogen_bonds_accepted": 0}, {"atoms": "Hf6–O10", "group": "OH", "length_ang": 2.031, "bond_order": 0.79, "charge": -0.89, "hydrogen_bonds_accepted": 0}, {"atoms": "Hf6–O12", "group": "OH₂", "length_ang": 2.285, "bond_order": 0.34, "charge": -0.72, "hydrogen_bonds_accepted": 0}, {"atoms": "Hf6–O13", "group": "OH", "length_ang": 2.112, "bond_order": 0.58, "charge": -0.85, "hydrogen_bonds_accepted": 1}]}], "barrier": {"at_25_C_kJ_per_mol": {"ωB97M-V": 65.8, "PBE0-D3(BJ)": 59.5, "r²SCAN-D4": 59.6, "LC-ωPBE-D3(BJ)": 65.4, "ωB97M-V in C-PCM": 67.3}, "range_over_the_methods_kJ_per_mol": 7.8, "that_range_as_percent_of_ωB97M-V's_barrier": 12, "by_ωB97M-V_it_runs": "from the reactants' complex to saddle 1", "its_parts_by_ωB97M-V_kJ_per_mol": {"energy_in_a_vacuum": 36.5, "the_continuum": 23.4, "zero_point_energy": 1.9, "thermal_enthalpy": -3.8, "minus_T_times_entropy": 7.9}, "the_same_rise_by_the_structures'_B3LYP-D4_kJ_per_mol": 52.5}, "rates": [{"celsius": 25, "barrier_by_ωB97M-V_kJ_per_mol": 65.8, "log10_of_the_rate_per_second_in_pure_water": {"ωB97M-V": 1.3, "PBE0-D3(BJ)": 2.4, "r²SCAN-D4": 2.4, "LC-ωPBE-D3(BJ)": 1.3, "ωB97M-V in C-PCM": 1.0}}, {"celsius": 80, "barrier_by_ωB97M-V_kJ_per_mol": 67.2, "log10_of_the_rate_per_second_in_pure_water": {"ωB97M-V": 2.9, "PBE0-D3(BJ)": 3.9, "r²SCAN-D4": 3.9, "LC-ωPBE-D3(BJ)": 3.0, "ωB97M-V in C-PCM": 2.7}}, {"celsius": 160, "barrier_by_ωB97M-V_kJ_per_mol": 69.3, "log10_of_the_rate_per_second_in_pure_water": {"ωB97M-V": 4.6, "PBE0-D3(BJ)": 5.4, "r²SCAN-D4": 5.4, "LC-ωPBE-D3(BJ)": 4.7, "ωB97M-V in C-PCM": 4.4}}], "net_reaction": {"about": "That bond's reaction with the neutral reagent, between separate molecules in the continuum with no explicit water, each at 1 mol/L but for water, which is pure. Against eight measured equilibria, ωB97M-V's net reactions are 28 kJ/mol (109%) too favourable for the four in which HF replaces a borate's OH, and 6 (47%) off on average for the rest.", "smiles": "O + [OH][Hf]([OH])([OH])[O][Hf]([OH])([OH])[OH] >> [OH][Hf]([OH])([OH])[OH] + [OH][Hf]([OH])([OH])[OH]", "free_energy_at_25_C_kJ_per_mol": {"ωB97M-V": 4.7, "PBE0-D3(BJ)": 6.4, "r²SCAN-D4": 6.4, "LC-ωPBE-D3(BJ)": 4.1, "CCSD(T)": 12.6, "ωB97M-V in C-PCM": 1.8}, "energy_without_thermal_terms_by_ωB97M-V_kJ_per_mol": 36.6}, "starts_in_the_search": 11946, "series": ["M(OH)₃–OM(OH)₃, in which what changes is the element M", "Hf(OH)₃ bound to a metal through O, in which what changes is the group that leaves", "Hf(OH)₃–OHf(OH)₃ with each etchant"], "structures_ang": {"the separate cluster": ["O -1.800 1.002 2.934", "Hf -0.548 -0.175 1.911", "O -1.511 -1.560 0.855", "O 0.728 -0.978 3.224", "O 0.408 0.819 0.498", "Hf 0.603 0.547 -1.441", "O 2.437 0.015 -1.981", "O -0.698 -0.933 -1.832", "O 0.066 2.229 -2.377", "H -2.575 1.449 2.565", "H -1.360 -1.530 -0.115", "H 1.362 -1.684 3.034", "H 3.184 -0.222 -1.414", "H -0.691 -1.492 -2.621", "H 0.396 2.512 -3.241"], "the reactants' complex": ["O -2.949 2.587 -0.663", "Hf -1.390 1.729 0.302", "O -2.277 1.506 2.106", "O -0.382 3.414 0.770", "O 0.381 0.534 0.708", "Hf 1.521 -1.148 -0.146", "O 3.275 -0.407 0.557", "O 1.420 -0.099 -1.914", "O 1.485 -2.050 2.010", "O 2.331 -2.832 -0.940", "O -2.205 -0.320 -0.231", "O -0.377 -2.061 -0.128", "O -0.499 1.608 -1.793", "H -3.012 2.791 -1.605", "H -2.886 0.782 2.306", "H 0.516 3.468 1.123", "H 3.726 -0.534 1.402", "H 1.583 -0.538 -2.761", "H 0.614 -2.262 2.384", "H -1.108 1.514 -2.541", "H -1.515 -1.090 -0.225", "H 0.254 0.934 -1.926", "H -2.691 -0.380 -1.068", "H 1.985 -1.604 2.714", "H 0.887 0.939 1.430", "H -0.515 -2.931 -0.525", "H 1.829 -3.551 -1.346"], "saddle 1": ["O -1.243 1.187 -0.950", "Hf 0.708 1.759 0.076", "O -0.267 0.836 1.708", "O 2.238 2.334 1.270", "O 1.493 0.097 -0.756", "Hf -0.098 -2.525 -0.521", "O 1.543 -2.290 0.686", "O -1.109 -4.169 0.001", "O -1.358 -1.283 -1.618", "O 0.924 -3.170 -2.064", "O -0.676 3.521 0.788", "O -1.138 -1.476 1.175", "O 1.118 3.074 -1.409", "H -2.073 1.435 -0.515", "H 0.093 0.931 2.600", "H 2.420 1.950 2.138", "H 1.438 -2.049 1.617", "H -1.120 -4.966 -0.548", "H -1.311 -1.364 -2.581", "H 0.742 3.919 -1.682", "H -2.102 -1.407 1.104", "H -0.970 3.505 1.713", "H -0.391 4.432 0.608", "H -1.329 0.204 -1.226", "H 1.845 -0.610 -0.178", "H -0.791 -0.530 1.435", "H 1.415 -3.344 -2.872"], "the products' complex": ["O -0.832 2.061 -0.889", "Hf -2.170 1.392 0.504", "O -2.324 3.044 1.548", "O -1.316 0.218 1.952", "O -1.990 -0.537 -0.621", "Hf 2.060 -1.236 -0.386", "O 2.680 -1.896 -2.197", "O 3.733 -0.158 0.008", "O 1.239 -0.026 1.367", "O 2.613 -2.816 0.763", "O -4.125 1.307 -0.001", "O 1.127 0.482 -1.570", "O 0.073 -1.951 -0.398", "H -0.555 2.989 -0.866", "H -2.363 3.848 2.072", "H -1.374 0.517 2.871", "H 2.187 -2.531 -2.734", "H 3.964 0.480 0.694", "H 1.667 0.804 1.624", "H -2.268 -0.557 -1.549", "H 1.039 0.345 -2.525", "H -0.141 -2.722 0.146", "H -4.492 0.533 -0.452", "H 0.262 0.053 1.603", "H -1.131 -1.130 -0.539", "H 0.370 1.093 -1.290", "H 2.067 -3.607 0.866"]}, "run_times": ["search by a learned potential (OrbMol-v2) plus a model of solvation (27 atoms): 733 s on 32 vCPUs (AMD EPYC).", "convergence of saddles, with the descents to their ends, by B3LYP-D4 in C-PCM water, in PySCF (27 atoms): 948 s on 16 vCPUs (AMD EPYC).", "relaxation of the lowest candidates by B3LYP-D4 in C-PCM water, in PySCF, 3 runs (27 atoms): 644 to 665 s each on 16 vCPUs (AMD EPYC).", "search by a learned potential (OrbMol-v2) plus a model of solvation, 5 runs (12 to 27 atoms): 147 to 1,110 s each on 16 vCPUs (AMD EPYC, Intel Xeon).", "vibrations by B3LYP-D4 in C-PCM water, in PySCF, 3 runs (27 atoms): 740 to 1,163 s each on 32 vCPUs (AMD EPYC, Intel Xeon).", "def2-TZVPD single points in PySCF, in four functionals in SMD water, and in ωB97M-V also in C-PCM and a vacuum, 4 runs (27 atoms): 723 to 2,205 s each on 8 vCPUs (AMD EPYC).", "relaxation of the lowest candidates by B3LYP-D4 in C-PCM water, in PySCF (15 atoms): 427 s on 8 vCPUs (AMD EPYC).", "vibrations by B3LYP-D4 in C-PCM water, in PySCF (15 atoms): 311 s on 16 vCPUs (AMD EPYC).", "relaxation of the lowest candidates by B3LYP-D4 in C-PCM water, in PySCF, 3 runs (3 to 12 atoms): 17 to 189 s each on 4 vCPUs (AMD EPYC).", "vibrations by B3LYP-D4 in C-PCM water, in PySCF, 3 runs (3 to 12 atoms): 7 to 235 s each on 4 vCPUs (AMD EPYC, Intel Xeon).", "search by a learned potential (OrbMol-v2) plus a model of solvation, 2 runs (3 to 9 atoms): 10 to 290 s each on 4 vCPUs (AMD EPYC).", "def2-TZVPD single points in PySCF, in four functionals in SMD water, and in ωB97M-V also in C-PCM and a vacuum, 4 runs (3 to 15 atoms): 18 to 422 s each on 4 vCPUs (AMD EPYC)."]}